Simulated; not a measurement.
{"fragment": "Al(iPr-amd)", "formula": "AlC8H17N2", "abbreviations": {"iPr-amd": "N,N'-diisopropylacetamidinate, C8H17N2"}, "face": "NiAl(100)", "about": "Part of a network of reactions for the thermal atomic layer deposition of NiAl on itself. The slab was cut from the crystal at rev-vdW-DF2's lattice (a = 2.881 Å), and is 8.6 Å thick, with its lowest 57% of atoms held and Al outermost. In rev-vdW-DF2 its surface energy is 26% above that of the lowest face that was tried, (110), at chemical potentials midway between those of the film's equilibria with its two neighbouring solids. In rev-vdW-DF2's tests of this slab with Cl, CO and an adatom, a finer k-mesh than the energies' moved an energy of adsorption by up to 0.02 eV (1.4%), a wider cell (where the site was the same) by 0.007 eV (0.4%), and more held layers by 0.03 eV (1.9%), where the percentages are of those energies' mean size.", "method": "Plane-wave PAW DFT. rev-vdW-DF2 made the structures and vibrations, from starts that learned potentials proposed, and r²SCAN+rVV10, optB88-vdW and RPBE are single points on those structures. optB88-vdW is close kin to rev-vdW-DF2, so their agreement shows little, and RPBE has no dispersion, so it binds large fragments too weakly. A star marks what is adsorbed. Each fragment is alone in its cell on a clean face, where a film that grows is crowded and rough. Energies are electronic, with no zero-point energy unless they say so. The slab is Al72Ni54, with its lowest 72 atoms held, in a cell of 1.49 nm² by 27.5 Å, with a dipole correction. Its k-mesh is 2×2 shifted for structures and 3×3 shifted for energies, which are extrapolated from a Gaussian smearing of 0.2 eV. Each energy had a search for lower electronic states. rev-vdW-DF2's also tested for a magnet, and the other methods have spin only where it found one. Free molecules and solids were relaxed in rev-vdW-DF2 too, in cells and meshes of their own, and each method has one cutoff for them and the slab. Atoms count as bonded within 1.22 times the sum of their covalent radii plus 0.1 Å, and hollows of different stacking aren't told apart. Wavenumbers are with the slab held still, so by the reduced mass the stretch of a bond to one of its atoms is too low, by up to about half where that atom is much the lighter.", "search": "The learned potential PET-MAD relaxed 112 starts, which were made by docking it at random sites. It then tried 96 changes to the lowest. Another learned potential relaxed 144 more starts. DFT relaxed 4 of the proposed structures.", "known_errors": ["Against 9 binding energies of H, O and small molecules on Ru, Rh and Ir, derived from measurements, the mean absolute error was 0.33 eV (29% of the mean size) in rev-vdW-DF2, 0.49 (43%) in r²SCAN+rVV10, 0.33 (29%) in optB88-vdW and 0.29 (25%) in RPBE. In rev-vdW-DF2, all of them were too strong. RPBE's error is mostly that of NH₃ and two alkanes, which it binds too weakly or not at all. In rev-vdW-DF2, 7 differences between them of over 0.2 eV (0.61 on average) were 25% off, and 100% had the right sign. So rev-vdW-DF2 missed our pass mark (0.2 eV and 25%, with differences under 50% off and 85% right in sign). Trends between faces are barely tested. No measured case had a halogen, a precursor or a large ligand, or was on Mo or a compound.", "In all 26 whole reactions that were checked against tabulated enthalpies (of metal halides, carbonyls and RuO₄), all four methods put the way from the gaseous precursor to the film too far uphill, by a mean 1.6 to 1.9 eV a molecule (47% to 57% of the mean size). Their spread doesn't show this error, and how it's shared among the steps is unknown.", "A random 75 early fragments were searched again, about three times as hard and from another seed. In rev-vdW-DF2 that found a state over 0.1 eV lower (3% of a mean formation energy) in 6 of them, by at most 0.8 eV. The larger ones among them had had about 50 to 65 starts on PET-MAD, where later ones have 112."], "formation_energy_eV": {"reaction": "Al(solid) + 8 CH4(g) + 2 NH3(g) → Al(iPr-amd)* + 10.5 H2(g)", "rev-vdW-DF2": 4.1, "r²SCAN+rVV10": 4.9, "optB88-vdW": 3.78, "RPBE": 7.82, "range": "4.04 eV, 78% of their mean size (1.12 eV without RPBE)", "signs": "agree"}, "in_rev-vdW-DF2": {"bonded": "Al to 4 Al; C to 1 Al; N to 1 Al; N to 2 Al", "bonds_to_the_slab_Å": {"Al1–Al(s)": [2.5, 2.55, 2.83, 3.04], "C6–Al(s)": [2.13], "N7–Al(s)": [2.05], "N18–Al(s)": [2.01, 2.12]}, "own_bonds_Å": {"C2–C6": 1.54, "Al1–N7": 2.0, "C6–N7": 1.51, "N7–C8": 1.51, "C8–C10": 1.53, "C8–C14": 1.52, "C6–N18": 1.53, "N18–C19": 1.52, "C19–C21": 1.53, "C19–C25": 1.53}, "bader_charge_e": "not given, as its basins were doubtful", "work_function_eV": {"clean": 4.24, "with_it": 3.45}, "largest_move_of_a_slab_atom_Å": 0.26, "poses_and_their_eV_above_it_on_the_structures_mesh": [["Al to 4 Al; C to 1 Al; N to 1 Al; N to 2 Al", 0.0], ["Al to 4 Al; C to 1 Al; N to 1 Al; N to 2 Al", 0.08], ["Al to 3 Al; C to 1 Al; N to 1 Al (×2)", 0.35], ["Al to 4 Al; N to 1 Al (×2)", 0.78]], "structure_Å": "Al1 0.00 0.00 1.75; C2 -0.53 -3.11 2.78; H3 0.36 -2.47 2.92; H4 -0.96 -3.30 3.77; H5 -0.17 -4.07 2.39; C6 -1.47 -2.46 1.74; N7 -1.73 -0.98 1.95; C8 -2.57 -0.57 3.14; H9 -3.49 -1.17 3.11; C10 -1.86 -0.77 4.49; H11 -1.68 -1.82 4.74; H12 -2.48 -0.34 5.29; H13 -0.89 -0.25 4.50; C14 -2.97 0.90 3.05; H15 -2.10 1.57 3.06; H16 -3.55 1.11 2.13; H17 -3.62 1.16 3.90; N18 -2.76 -3.27 1.55; C19 -3.34 -3.77 2.87; H20 -2.88 -3.15 3.66; C21 -4.85 -3.55 2.99; H22 -5.17 -3.71 4.03; H23 -5.15 -2.53 2.70; H24 -5.41 -4.26 2.36; C25 -3.00 -5.23 3.16; H26 -3.30 -5.49 4.19; H27 -1.93 -5.43 3.06; H28 -3.54 -5.90 2.48; Al(s) -2.23 -0.39 0.05; Al(s) -0.31 1.80 0.04; Al(s) 1.86 -0.52 0.08; Al(s) -0.30 -2.44 -0.04; Al(s) -2.29 -4.47 0.01; Al(s) -4.09 -2.52 0.08"}, "run_times": ["a search for a fragment's poses with the learned potential PET-MAD (154 atoms): 2,279 s on 16 vCPUs (Intel Xeon).", "relaxations with a learned potential, and not DFT (154 atoms): 51 s on one shared H100.", "rev-vdW-DF2 relaxation of a slab, 5 runs (126 to 154 atoms): 69 to 896 s each on 16 vCPUs (AMD EPYC, Intel Xeon).", "rev-vdW-DF2 single point on a slab, with a search for lower electronic states, 3 runs (126 to 154 atoms): 41 to 924 s each on 16 vCPUs (AMD EPYC).", "r²SCAN+rVV10 single point on a slab, with a search for lower electronic states, 2 runs (126 to 154 atoms): 311 to 335 s each on 16 vCPUs (AMD EPYC, Intel Xeon).", "optB88-vdW single point on a slab, with a search for lower electronic states, 2 runs (126 to 154 atoms): 165 to 259 s each on 16 vCPUs (Intel Xeon).", "RPBE single point on a slab, with a search for lower electronic states, 2 runs (126 to 154 atoms): 196 to 287 s each on 16 vCPUs (Intel Xeon).", "rev-vdW-DF2 force constants of an adsorbate by finite differences in the DFT code, 5 runs (154 atoms): 1,100 to 1,667 s each on 16 vCPUs (AMD EPYC, Intel Xeon)."]}